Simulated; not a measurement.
{"formula": "CaLa2PtAl3Ge2", "space_group": "Amm2", "property": "optical response and colour of a metal", "method": {"name": "r²SCAN", "program": "dft", "known_error": "In our tests on 21 metals, its reflectance near 633 nm missed the measured one by 4 percentage points in the median, but by 19 to 28 in copper, TiN and AuAl₂, and in an earlier test by 38 in VN."}, "notes": ["The spectrum is that of independent particles, without local fields or spin–orbit coupling. The free electrons' damping isn't calculated, but taken as 0.1 eV. The transitions between bands are smeared by 0.1 eV, and their lifetimes, which would smooth peaks and dips, are left out.", "A reflectance is a flat surface's at normal incidence, and the colour is that of its mirror reflection in daylight. They and ε are means over polarisations. The film is free-standing and has that mean ε, and the sunlight is AM1.5G. The sphere is far smaller than the wavelength, and a value for a range is a mean over photon energy.", "r²SCAN misplaces the f levels of La, so the transitions from or to them are unreliable.", "The lowest plasmon is taken as the first energy at which ε₁ rises through zero with an ε₂ under 2, or under 5 if that zero is sharp. The strongest peak of energy loss can lie far higher. Over 8 eV ε₁ often grazes zero, so the plasmon can be many eV wide, and another zero could have counted. Its energy hasn't been tested against measurement."], "values": {"unscreened_plasma_energy_of_free_electrons_eV": 2.54, "least_unscreened_plasma_energy_over_polarisations_eV": 2.32, "polarisation_of_plasmon_and_onset": "along b", "lowest_plasmon_eV": 13.87, "interband_onset_eV": null, "reflectance_percent": {"450 nm": 53, "550 nm": 52, "633 nm": 53, "650 nm": 53}, "permittivity_at_633_nm": {"ε1": 8.4, "ε2": 24}, "interband_ε2": {"0.5 eV": 17, "0.75 eV": 8.8, "1 eV": 16, "1.25 eV": 23, "1.5 eV": 25, "2 eV": 24, "3 eV": 16, "5 eV": 8.0}, "colour_CIELAB": {"L*": 78, "a*": 0, "b*": 0, "C*": 0}, "sunlight_absorbed_by_an_opaque_piece_percent": 48, "daylight_through_a_10_nm_film_percent": 19, "width_of_hyperbolic_range_eV": 0.0, "absorption_of_a_small_sphere_in_water_um2_per_um3": {"400 to 700 nm": 12, "700 to 1350 nm": 3.2}, "mean_interband_ε2_from_800_to_2500_nm": 17}, "structure": {"cell": {"a": 4.361, "b": 12.469, "c": 7.27}, "sites": [["Ca", "2a", 0, 0, 0], ["La", "4d", 0, 0.2091, 0.3782], ["Pt", "2a", 0, 0, 0.593], ["Al", "2b", 0.5, 0, 0.3628], ["Al", "4e", 0.5, 0.111, 0.6977], ["Ge", "4e", 0.5, 0.1626, 0.0876]], "relaxed_in": "r²SCAN", "starting_structure": "a calculated one from the Open Quantum Materials Database"}, "ground_state": {"method": "r²SCAN", "program": "dft", "energy_above_hull_meV_per_atom": 55, "magnetic_order": "none"}, "notes_on_the_results": {"notes": ["The free electrons' plasma energy is 2.54 eV (2.3 along a, 2.8 along b and 2.5 along c). The plasmon is given for light polarised along b, where the crystal conducts best. That polarisation's ε₁ first rises through zero at 0.61 eV, but with an ε₂ of 11 that is too damped to count as a plasmon. The lowest zero that is sharp, or has little loss, is the plasmon at 13.87 eV.", "Up to 8 eV, the mean ε₂ of the transitions between bands has a local peak of 27 at 1.7 eV. For light polarised along b, the ε₂ of the transitions between bands is already over 1 at 0.3 eV, the lowest energy that is looked at, so no onset is given. A clear window, in which it stays under 1 just above the plasmon, is looked for only where the plasmon lies under 5 eV.", "At 633 nm, depending on the polarisation, it reflects 49% along a, 57% along b and 53% along c, a contrast of 9 points by the unrounded values.", "The absorption of a small sphere of it in water has no strong, clear peak between 0.5 and 5 eV, but rises to 66 μm² per μm³ by 5 eV. The sphere's plasmon needs ε₁ near −3.5 and a small ε₂.", "From 2.38 eV to 3.94 eV, ε₁ is negative for one polarisation and positive for another, and that is the widest of several such stretches. But to count as hyperbolic it has to be larger in size than ε₂ in both, and no such range is 0.05 eV wide. Within that stretch it comes nearest at 3.08 eV, where ε is 2.5 + 14i along a, 0.44 + 13i along b and −3.7 + 20i along c."]}, "run_times": {"this_property": ["r²SCAN single point with independent-particle optics (9 atoms, 300 k-points, 150-point k-mesh for the optics, 136 bands, k·p interpolation between the k-points): 95 s on 4 vCPUs (AMD EPYC)."]}}